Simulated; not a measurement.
{"formula": "Cu2ZnGeSe4", "space_group": "I-42m", "property": "point defect", "of": {"defect": "F on Se's site"}, "method": {"name": "HSE06 supercell at one k-point, with the atoms relaxed from where r²SCAN left them after a search in PBEsol, and corrected for its size, with r²SCAN's changes of energy in a larger supercell of 128 atoms", "program": "VASP 6.6.1, with our DFT code for the band gap and the permittivities, and pydefect 0.10.1 for the correction", "known_error": "Twenty donors' levels were 0.13 eV from measured ones on average, but the eight deeper than 0.1 eV were 0.3 off and the worst 1.2; those tests had no larger supercell, no relaxation in the hybrid and no host whose gap r²SCAN closes."}, "notes": ["Only the nearest neighbours are listed, so longer bonds may be left out.", "The remaining notes are on the crystal's structure and ground state.", "Another structure of this formula, one from our own calculations in space group I-4, lies 5 meV per atom below the crystal.", "r²SCAN puts Cu's and Ag's filled d levels too high, so such a compound's gap is typically 0.6 to 1.1 eV too narrow, and can close."], "caution": "Some of these results are doubtful; see the notes after them.", "values": {"host_band_gap_eV": 0.92}, "structure": {"cell": {"a": 5.58, "c": 11.187}, "sites": [["Cu", "4d", 0, 0.5, 0.25], ["Zn", "2a", 0, 0, 0], ["Ge", "2b", 0, 0, 0.5], ["Se", "8i", 0.2451, 0.2451, 0.3709]], "relaxed_in": "r²SCAN", "starting_structure": "a calculated one from the Materials Project"}, "ground_state": {"method": "r²SCAN", "program": "our DFT code", "energy_above_hull_meV_per_atom": 8, "magnetic_order": "none"}, "notes_on_the_results": {"notes": ["Charges from +1 to −1 were calculated, in a supercell of 48 atoms whose images lie 10.4 Å apart. There, at one mean-value k-point, away from Γ, VASP relaxed eleven defect structures with PBEsol, and then, with r²SCAN, the best at each charge that the defect held. A relaxation stops, often at its first step in the second functional, once it is predicted to gain under 4 meV more in the first or 8 meV in the second, and that gain is counted. One that runs out of steps may have up to 50 meV left. The size correction (after Kumagai and Oba) uses a static permittivity of 12.8 to 13.3 by axis, from our DFT code's perturbation theory with r²SCAN. That functional gives this crystal a direct gap of only 0.09 eV, so the permittivity is a rough one, from a coarse k-mesh that avoids the points of high symmetry.", "VASP then relaxed the perfect cell and three of the defect's structures in HSE06, on the same lattice. The perfect cell's atoms moved by up to 0.03 Å, which gained 0.12 eV, and the defect's structures were given the same moves beforehand. The valence-band top is the perfect cell's highest level, moved by r²SCAN's step from its k-point to the true top. The gap of 0.92 eV is HSE06's by our DFT code on r²SCAN's structure, plus the 0.12 eV by which relaxing widened it at the cell's k-point.", "With r²SCAN, VASP also relaxed the states that are stable or nearly so in a larger supercell, of 128 atoms whose images lie 15.8 Å apart, and corrected them likewise. That changed their energies by +0.02 eV at +1, −0.06 eV at 0 and −0.08 eV at −1. HSE06 wasn't run in that cell, and its energies at those charges are given the same changes.", "As the Fermi level rises through the gap, the defect's charge seems to go from +1 to −1. (+1/−1) isn't settled: at a charge of 0, the search for a trapped electron found only one that has at most a quarter of its orbital on any one atom, and whose depth this method can't give. Whatever that state's energy, the charges +1 and −1 cross 0.61 eV above the valence-band top and 0.31 eV below the conduction-band bottom, so the donor level is at least that deep. The charge of −1 may not be stable at all, since the state at a charge of 0 may lie lower.", "Counting from the valence-band top, the study from r²SCAN's energies, in HSE06's gap of 0.80 eV on r²SCAN's structure, has (+1/−1) at 0.47 eV.", "At a charge of +1, it has 1 Ge at 1.83 Å and 1 Zn at 2.40 Å, where Se had 1 Ge at 2.39 Å, 2 Cu at 2.41 Å and 1 Zn at 2.48 Å (of which 2 Cu are now 3.58 Å away), and lies 0.9 Å off the site. At a charge of −1, it has 1 Zn at 1.92 Å and 1 Cu at 2.18 Å, where Se had 1 Ge at 2.39 Å, 2 Cu at 2.41 Å and 1 Zn at 2.48 Å (of which 1 Cu is now 3.20 Å away and 1 Ge is now 2.84 Å away), and lies 1.0 Å off the site.", "The defect's own relaxation in HSE06 gained 0.02 eV at +1, 0.02 eV at 0 and 0.02 eV at −1.", "These further numbers aren't settled. By HSE06's own states, at +1, 0 and −1, (+1/0) lies 0.00 eV inside the conduction band."]}, "run_times": {"this_property": ["Our DFT code, r²SCAN single point (8 atoms, 75 k-points): 7 s on 4 vCPUs (AMD EPYC).", "Our DFT code, HSE06 single point with band energies, 2 runs (8 atoms, 5×5×5 k-mesh): 74 s (bands at 2 k-points) and 80 s (bands at 3 k-points) on 16 vCPUs (AMD EPYC).", "Our DFT code, HSE06 single point (8 atoms, 5×5×5 k-mesh): 39 s on 16 vCPUs (AMD EPYC).", "Our DFT code, r²SCAN single point with band energies (8 atoms, 147 k-points, bands at 4 k-points): 9 s on 4 vCPUs (AMD EPYC).", "Our DFT code, r²SCAN DFPT permittivity and Born charges with their ground state (8 atoms, 75 k-points): 11 min on 4 vCPUs (AMD EPYC).", "Our DFT code, r²SCAN DFPT Γ-point phonons with their ground state (8 atoms, 75 k-points): 12 min on 16 vCPUs (AMD EPYC).", "pydefect, finite-size charge corrections, 23 runs: 2 to 5 s each on 4 vCPUs (AMD EPYC), summing to 67 s.", "Its runs, timed or not, include those on the perfect crystal, and the semilocal search for the defect's structures."]}}